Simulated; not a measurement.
{"formula": "BaAgNiF6", "space_group": "C2", "property": "magnetic ground state among collinear orders", "method": {"name": "r²SCAN+U (U = 2.4 eV on Ni)", "program": "dft", "known_error": "On oxides and halides with a U in our tests, it told rightly whether a magnet has a net moment or is an antiferromagnet in 158 of 184, missed measured ordered moments by 0.3 μB on average, and gave an order to 10 of 11 that really have none. Its competing phases and elements may have used one too. Put on one zero, their energies agreed within 0.13 meV per atom in nine of ten, but about one magnetic run in fifty ended in another state."}, "notes": ["The moments are spins alone, and a site's is that within a sphere whose radius is about 0.4 of its atom's shortest bond.", "A label such as F1 counts that element's sites, in the structure's order."], "caution": "Some of these results are doubtful; see the notes after them.", "structure": {"cell": {"a": 5.734, "b": 9.434, "c": 5.534, "beta": 91.91}, "sites": [["Ag", "2a", 0, 0, 0], ["Ba", "2b", 0, 0.3292, 0.5], ["Ni", "2a", 0, 0.6629, 0], ["F", "4c", 0.1307, 0.8257, 0.2051], ["F", "4c", 0.1453, 0.5272, 0.2281], ["F", "4c", 0.1995, 0.1581, 0.1872]], "relaxed_in": "r²SCAN+U (U = 2.4 eV on Ni)", "starting_structure": "a calculated one from the Alexandria database"}, "values": {"magnetic_order": "antiferromagnetic", "kind_of_order_is_decided_in_this_method": false, "net_moment_μB_per_formula_unit": 0.0, "site_moments_μB": {"Ag": [0.58, -0.58], "Ni": [1.74, -1.74], "F1": [0.07, -0.07], "F3": [0.12, -0.12]}, "list_of_orders": [{"order": "the ground state's order (spins opposed in all of the Ag–Ni pairs at 3.15 Å, none at 3.25 Å and none of the Ag–Ag pairs at 5.56 Å)", "energy_meV_per_magnetic_atom": -4.4}, {"order": "spins opposed in all of the Ag–Ni pairs at 3.15 Å, none at 3.25 Å and half of the Ag–Ag pairs at 5.56 Å", "energy_meV_per_magnetic_atom": -4.4}, {"order": "spins opposed in all of the Ag–Ni pairs at 3.15 Å, none at 3.25 Å and all of the Ag–Ag pairs at 5.56 Å", "energy_meV_per_magnetic_atom": -4.4}, {"order": "Ag opposed to Ni (spins opposed in all of the Ag–Ni pairs at 3.15 Å, all at 3.25 Å and none of the Ag–Ag pairs at 5.56 Å)", "energy_meV_per_magnetic_atom": -3.7}, {"order": "parallel spins", "energy_meV_per_magnetic_atom": 0}]}, "ground_state": {"method": "r²SCAN+U", "program": "dft", "energy_above_hull_meV_per_atom": 63}, "notes_on_the_results": {"notes": ["By their coarse meshes of k-points, the list's energies can be several meV off.", "The magnetic order is undecided, since the lowest states are too close to rank with confidence. One of them has a net moment of 1.0 μB per formula unit, and the values are for another. Spins are opposed in all of the Ag–Ni pairs at 3.18 Å and in none at 3.25 Å. The spins form (010) layers 1.5 to 3.2 Å apart, two up and two down.", "This is the lowest state found from 15 collinear starts. The list's distances and energies, per Ag or Ni atom, are from rougher runs with fewer k-points, on the structure relaxed from parallel spins. With the two compared states relaxed and with the full k-points, this state lies 5.6 meV per Ag or Ni atom below parallel spins. The list leaves out further states, from −4.1 up.", "The crystal has moments on Ag, which has no U, and in our tests on such compounds the gap in r²SCAN+U was typically a third of HSE06's."]}}